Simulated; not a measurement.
{"formula": "PdSe", "space_group": "P4_2/mbc", "property": "point defect", "of": {"defect": "F on Se's site", "site": ["Se", "8g", 0.4036, 0.9036, 0.25]}, "method": {"name": "r²SCAN supercell at one k-point, searched from several starting structures in PBEsol, corrected for its size, and set against HSE06's band edges", "program": "VASP 6.6.1, with our DFT code for the band edges and the permittivity, and pydefect 0.10.1 for the correction", "known_error": "Twenty donors' levels were 0.15 eV from measured ones on average, but the seven deeper than 0.1 eV were 0.4 off and the worst 1.4; formation energies were 0.5 eV off for Schottky and Frenkel pairs, nearly all in halides, and a like calculation of neutral oxygen vacancies was 0.8 eV off."}, "notes": ["Only the nearest neighbours are listed, so longer bonds may be left out."], "caution": "Some of these results are doubtful; see the notes after them.", "values": {"host_band_gap_eV": 0.92, "stable_charges": [1, 0], "further_charges_may_be_stable": true, "transition_levels": [{"charges": "+1/0", "above_valence_band_eV": 0.91, "below_conduction_band_eV": 0.01, "kind": "shallow donor"}], "formation_energy_with_fermi_level_at_valence_band_top_eV": {"+1": -0.24, "0": 0.66}, "formation_energy_with_fermi_level_in_mid_gap_eV": 0.22, "growth_for_these_energies": {"favours_the_defect": "most", "chemical_potentials_from_elements_at_0_K_eV": {"F": -2.1, "Se": -0.61}, "in_equilibrium_with": ["solid Pd₁₇Se₁₅ from the Materials Project", "solid SeF₄ from the Materials Project"]}}, "structure": {"cell": {"a": 11.688, "c": 7.057}, "sites": [["Pd", "8g", 0.1128, 0.6128, 0.25], ["Pd", "8h", 0.0448, 0.1303, 0], ["Pd", "8h", 0.2314, 0.3578, 0], ["Se", "8g", 0.4036, 0.9036, 0.25], ["Se", "16i", 0.1103, 0.823, 0.2245]], "relaxed_in": "r²SCAN", "starting_structure": "a measured one from the Crystallography Open Database"}, "ground_state": {"method": "r²SCAN", "program": "our DFT code", "energy_above_hull_meV_per_atom": 0, "magnetic_order": "none"}, "notes_on_the_results": {"notes": ["Charges from +1 to −1 were calculated, in a supercell of 96 atoms whose images lie 13.7 Å apart. There, at one mean-value k-point, away from Γ, VASP relaxed eleven defect structures with PBEsol, and then, with r²SCAN, the best at each charge that the defect held. A relaxation stops, often at its first step in the second functional, once it is predicted to gain under 4 meV more in the first or 8 meV in the second, and that gain is counted. One that runs out of steps may have up to 50 meV left. The size correction (after Kumagai and Oba) uses a static permittivity of 20 to 21 by axis, from our DFT code's perturbation theory with r²SCAN. That functional gives this crystal a direct gap of only 0.50 eV, so the permittivity is a rough one, from a coarse k-mesh that avoids the points of high symmetry. Of two sites it is on the one that is lowest at a charge of +1, by 0.24 eV in PBEsol. Its other charges were started only there, and on another site its levels may differ.", "Aligned by the mean electrostatic potential, HSE06's valence-band top lies 0.42 eV below r²SCAN's, and its conduction-band bottom 0.14 eV above r²SCAN's, whose gap is 0.35 eV with the supercell's settings. Unless it is said below, a deep level stays put while those edges move, so its depth changes by that edge's shift.", "The level (+1/0) is shallow: no deeper state of its electron was found by a search that began in PBEsol, and a hydrogen-like model with a calculated band mass of 0.36 free-electron masses binds it by roughly 0.011 eV.", "At a charge of +1, it has 4 Pd at 2.29 to 2.42 Å, where Se had 4 Pd at 2.43 to 2.45 Å.", "This method can miss carriers that trap themselves on low-spin Co in its oxides, so it may miss one on Pd here, and a shallow level may in truth be deep. At a charge of −1 the extra electrons spread widely from each of the search's usual starting structures that settled in PBEsol, whose conduction band lies too low. So four distorted starting structures were relaxed again at a k-point where that band lies 0.17 eV higher. None gave a settled structure with those electrons localised in the gap. A DX centre isn't ruled out.", "F₂ is taken as no richer than at 1000 K and 1 bar, and all else is at 0 K. With the Fermi level less than 0.24 eV above the valence-band top its energy is below zero, so it would form until it had pushed the Fermi level back.", "Another form of this crystal is 1 meV per atom lower, so this one may be unstable to a distortion that this supercell can't hold.", "The remaining notes are on the crystal's structure and ground state.", "In r²SCAN, a gap as narrow as this crystal's is often half the real one, or less."]}, "run_times": {"this_property": ["Our DFT code, r²SCAN single point (48 atoms, 12 k-points): 3.4 min on 4 vCPUs (AMD EPYC 7R43).", "Our DFT code, HSE06 single point with band energies (48 atoms, 4 k-points, bands at 6 k-points): 9.0 min on 32 vCPUs (AMD EPYC).", "Our DFT code, HSE06 single point (48 atoms, 4 k-points): 3.1 min on 32 vCPUs (AMD EPYC).", "Our DFT code, r²SCAN single point with band energies (48 atoms, 36 k-points, bands at 4 k-points): 2.7 min on 4 vCPUs (Intel Xeon Platinum 8259CL).", "Our DFT code, r²SCAN DFPT permittivity and Born charges with their ground state (48 atoms, 8 k-points): 33 min on 16 vCPUs (AMD EPYC).", "Our DFT code, r²SCAN DFPT Γ-point phonons with their ground state (48 atoms, 8 k-points): 13 min on one H100 GPU.", "pydefect, finite-size charge corrections, 10 runs: 2 to 3 s each on 4 vCPUs (AMD EPYC), summing to 22 s.", "Its runs, timed or not, include those on the perfect crystal, and any on an element, but not those behind its hull of competing phases."]}}